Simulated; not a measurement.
{"formula": "Ge", "space_group": "P6_3/mmc", "property": "point defect", "of": {"defect": "In on Ge's site"}, "method": {"name": "HSE06 supercell at one k-point, with the atoms held where r²SCAN left them after a search in PBEsol, and corrected for its size", "program": "VASP 6.6.1, with our DFT code for the band gap and the permittivities, and pydefect 0.10.1 for the correction"}, "notes": ["Only the nearest neighbours are listed, so longer bonds may be left out.", "A shallow level's depth isn't the hybrid's own, since the model takes its mass and permittivity from the study in r²SCAN."], "caution": "Some of these results are doubtful; see the notes after them.", "structure": {"cell": {"a": 3.996, "c": 6.603}, "sites": [["Ge", "4f", "1/3", "2/3", 0.063]], "relaxed_in": "r²SCAN", "starting_structure": "a calculated one from the Materials Project"}, "values": {"host_band_gap_eV": 0.39, "stable_charges": [0, -1], "transition_levels": [{"charges": "0/-1", "above_valence_band_eV": 0.02, "below_conduction_band_eV": 0.37, "kind": "shallow acceptor"}]}, "measured": ["Measured on Ge (diamond, Fd-3m): defect level above the valence band 0.011 eV (for In, acceptor).", "Measured on Ge (Fd-3m): defect level above the valence band 0.011 eV (for In, acceptor, substitutional).", "Measured on Ge (Fd-3m): defect level above the valence band 12 meV, or 0.012 eV (for In, substitutional acceptor, 0/-)."], "ground_state": {"method": "r²SCAN", "program": "our DFT code", "energy_above_hull_meV_per_atom": 16, "magnetic_order": "none"}, "notes_on_the_results": {"notes": ["Charges from +1 to −1 were calculated, in a supercell of 48 atoms whose images lie 10.4 Å apart. There, at one mean-value k-point, away from Γ, VASP relaxed six defect structures with PBEsol, and then, with r²SCAN, the best at each charge that the defect held. A relaxation stops, often at its first step in the second functional, once it is predicted to gain under 4 meV more in the first or 8 meV in the second, and that gain is counted. One that runs out of steps may have up to 50 meV left. The size correction (after Kumagai and Oba) uses a static permittivity of 13.9 to 15.6 by axis, from our DFT code's perturbation theory with r²SCAN. That functional gives this crystal a direct gap of only 0.10 eV, so the permittivity is a rough one, from a coarse k-mesh that avoids the points of high symmetry.", "VASP then ran HSE06 on two of the defect's structures and on the perfect cell, with the atoms held. Those are the states that were stable in r²SCAN or might become so, and the hybrid hasn't tested any other charge. The valence-band top is the perfect cell's highest level, moved by r²SCAN's step from its k-point to the true top, and the gap of 0.4 eV is HSE06's by our DFT code.", "As the Fermi level rises through the gap, the defect's charge goes from 0 to −1. (0/−1) is shallow: no deeper state of its hole was found, and a hydrogen-like model with a calculated band mass of 0.28 free-electron masses binds it by roughly 0.018 eV. No positive state was found to be stable in the gap.", "Counting from the valence-band top, the study from r²SCAN's energies, in the same gap, has (0/−1) shallow, about 0.018 eV from the valence-band top by a hydrogen-like model.", "At a charge of −1, it has 4 Ge at 2.56 Å, where Ge had 4 Ge at 2.46 Å.", "In HSE06 some of the charge is in a band at a charge of 0, so that state is left out.", "These further numbers aren't settled. A state at a charge of 0 isn't counted, since some of the charge is in a band. If it is counted, then by HSE06's own states, at 0 and −1, (0/−1) lies 0.13 eV inside the valence band. The energy of so spread a hole depends on the cell. At its one k-point, the perfect crystal's highest filled level lies 0.54 eV below the valence-band top, and the hole gains up to 0.12 eV by exchange with itself.", "The remaining notes are on the crystal's structure and ground state.", "Another structure of this formula, a measured one (COD 9011999) in space group Fd-3m, lies 15 meV per atom below the crystal.", "In r²SCAN, a gap as narrow as this crystal's is often half the real one, or less."]}, "run_times": {"this_property": ["Our DFT code, r²SCAN single point, 2 runs (4 atoms): 5 s (144 k-points) and 12 s (2,890 k-points) on 4 vCPUs (AMD EPYC).", "Our DFT code, HSE06 single point with band energies, 3 runs (4 atoms, 196 k-points): from 17 s (bands at 1 k-point) to 19 s (bands at 3 k-points) on 16 vCPUs (AMD EPYC), summing to 55 s.", "Our DFT code, r²SCAN single point with band energies (4 atoms, 320 k-points, bands at 4 k-points): 4 s on 4 vCPUs (AMD EPYC).", "Our DFT code, r²SCAN DFPT permittivity and Born charges with their ground state (4 atoms, 144 k-points): 2.2 min on 4 vCPUs (AMD EPYC).", "Our DFT code, r²SCAN DFPT Γ-point phonons with their ground state (4 atoms, 144 k-points): 3.0 min on 4 vCPUs (AMD EPYC).", "pydefect, finite-size charge corrections, 6 runs: 2 s each on 4 vCPUs (AMD EPYC), summing to 12 s.", "Its runs, timed or not, include those on the perfect crystal, and the semilocal search for the defect's structures."]}}